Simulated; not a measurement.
{"formula": "Ti4NbRu3", "space_group": "Pmmm", "property": "optical response and colour of a metal", "method": {"name": "r²SCAN", "program": "dft", "known_error": "In our tests on 21 metals, its reflectance near 633 nm missed the measured one by 4 percentage points in the median, but by 19 to 28 in copper, TiN and AuAl₂, and in an earlier test by 38 in VN."}, "notes": ["The spectrum is that of independent particles, without local fields or spin–orbit coupling. The free electrons' damping isn't calculated, but taken as 0.1 eV. The transitions between bands are smeared by 0.1 eV, and their lifetimes, which would smooth peaks and dips, are left out.", "A reflectance is a flat surface's at normal incidence, and the colour is that of its mirror reflection in daylight. They and ε are means over polarisations. The film is free-standing and has that mean ε, and the sunlight is AM1.5G. The sphere is far smaller than the wavelength, and a value for a range is a mean over photon energy.", "The lowest plasmon is taken as the first energy at which ε₁ rises through zero with an ε₂ under 2, or under 5 if that zero is sharp. The strongest peak of energy loss can lie far higher. Over 8 eV ε₁ often grazes zero, so the plasmon can be many eV wide, and another zero could have counted. Its energy hasn't been tested against measurement."], "values": {"unscreened_plasma_energy_of_free_electrons_eV": 5.19, "least_unscreened_plasma_energy_over_polarisations_eV": 4.19, "polarisation_of_plasmon_and_onset": "along a", "lowest_plasmon_eV": 11.04, "interband_onset_eV": null, "reflectance_percent": {"450 nm": 56, "550 nm": 60, "633 nm": 60, "650 nm": 60}, "permittivity_at_633_nm": {"ε1": 5.7, "ε2": 34}, "interband_ε2": {"0.5 eV": 76, "0.75 eV": 43, "1 eV": 23, "1.25 eV": 20, "1.5 eV": 29, "2 eV": 34, "3 eV": 23, "5 eV": 13}, "colour_CIELAB": {"L*": 82, "a*": -1, "b*": 3, "C*": 3}, "sunlight_absorbed_by_an_opaque_piece_percent": 39, "daylight_through_a_10_nm_film_percent": 13, "width_of_hyperbolic_range_eV": 0.0, "absorption_of_a_small_sphere_in_water_um2_per_um3": {"400 to 700 nm": 9.3, "700 to 1350 nm": 4.4}, "mean_interband_ε2_from_800_to_2500_nm": 34}, "structure": {"cell": {"a": 3.076, "b": 4.406, "c": 8.883}, "sites": [["Ti", "1a", 0, 0, 0], ["Ti", "1c", 0, 0, 0.5], ["Ti", "2r", 0, 0.5, 0.2621], ["Nb", "1f", 0.5, 0.5, 0], ["Ru", "1h", 0.5, 0.5, 0.5], ["Ru", "2s", 0.5, 0, 0.2558]], "relaxed_in": "r²SCAN", "starting_structure": "a calculated one from the Alexandria database"}, "ground_state": {"method": "r²SCAN", "program": "dft", "energy_above_hull_meV_per_atom": 62, "magnetic_order": "none"}, "notes_on_the_results": {"notes": ["The free electrons' plasma energy is 5.19 eV (5.9 along a, 5.4 along b and 4.2 along c). The plasmon is given for light polarised along a, where the crystal conducts best. That polarisation's ε₁ first rises through zero at 1.23 eV, but with an ε₂ of 22 that is too damped to count as a plasmon. The lowest zero that is sharp, or has little loss, is the plasmon at 11.04 eV.", "Up to 8 eV, the mean ε₂ of the transitions between bands has a local peak of 34 at 1.8 eV. For light polarised along a, the ε₂ of the transitions between bands is already over 1 at 0.3 eV, the lowest energy that is looked at, so no onset is given. A clear window, in which it stays under 1 just above the plasmon, is looked for only where the plasmon lies under 5 eV.", "Between 0.5 and 5 eV, a small sphere of it in water absorbs with its most prominent peak at 1.16 eV, where its cross-section for each volume is 5.9 μm² per μm³ and ε is 0.36 + 19i for the polarisation that absorbs most. By 5 eV that cross-section has risen further, to 36. The sphere's plasmon needs ε₁ near −3.5 and a small ε₂.", "From 2.28 eV to 3.62 eV, ε₁ is negative for one polarisation and positive for another, and that is the widest of several such stretches. But to count as hyperbolic it has to be larger in size than ε₂ in both, and no such range is 0.05 eV wide. Within that stretch it comes nearest at 3.30 eV, where ε is −3.5 + 21i along a, 0.20 + 25i along b and 3.7 + 22i along c."]}, "run_times": {"this_property": ["r²SCAN single point with independent-particle optics (8 atoms, 512 k-points, 134 bands, k·p interpolation between the k-points): 2.7 min on 4 vCPUs (AMD EPYC)."]}}